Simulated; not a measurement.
{"formula": "CdMnSe2", "space_group": "P3m1", "property": "orbital make-up of the electronic states", "method": {"name": "r²SCAN+rVV10, with Löwdin's projections of the states", "program": "our DFT code", "known_error": "In our tests on 61 crystals, our DFT code and VASP agreed within 0.05 eV on a centre and 1 point on a share nine times in ten, but another choice of orbitals often changes a share by 10 to 60% of itself, and typically moves a centre by 0.1 eV, or by 0.3 for an early metal's d and 0.7 for a metal's p."}, "notes": ["Our DFT code projects the states on free atoms' orbitals, made orthogonal by Löwdin's method, and our own script averages over energy, so counts and shares are approximate.", "A shell's centre is the mean energy of the middle 80% of its filled states, over all its element's atoms, and its marks are the means around their 10% and 90% points. Its count includes its share of the bonds, so a formally empty shell has one too.", "In our tests against measurement (in arXiv:1505.05245 and arXiv:2007.11150), r²SCAN put the d states of Zn and Cd 1.6 to 3.2 eV too high.", "Energies are from the valence-band top, and states are counted down to −12 eV, or −17 for Cd 4d and Se 4p. A shell may have gaps between its marks, so its centre is a mean and needn't be a level. Weight in a distant band can pull a mark far out, and the centre too.", "The shares of the highest filled and the lowest empty state are means over any states that are degenerate with them. Those within 0.3 eV can differ, since a flatter band nearby can outweigh that state.", "These states are calculated without spin–orbit coupling, which would split Se 4p.", "The remaining notes are on the crystal's structure and ground state.", "Without a U, the gap in r²SCAN+rVV10 of a compound with moments on an open d shell can be several times too narrow.", "r²SCAN+rVV10 can choose the wrong magnetic order, or give one to a crystal that really has none."], "caution": "Some of these results are doubtful; see the notes after them.", "structure": {"cell": {"a": 4.215, "c": 6.898}, "sites": [["Cd", "1a", 0, 0, 0], ["Mn", "1b", "1/3", "2/3", 0.4915], ["Se", "1a", 0, 0, 0.3829], ["Se", "1b", "1/3", "2/3", 0.8577]], "relaxed_in": "r²SCAN+rVV10", "starting_structure": "a calculated one from the Materials Project"}, "values": {"filled_shells": {"Cd 4d": {"electrons_per_atom": 10.0, "centre_eV": -7.95, "lower_mark_eV": -8.1, "upper_mark_eV": -7.7}, "Mn 3d": {"electrons_per_atom": 5.3, "centre_eV": -2.51, "lower_mark_eV": -3.7, "upper_mark_eV": -0.7}, "Se 4p": {"electrons_per_atom": 5.1, "centre_eV": -2.3, "lower_mark_eV": -4.2, "upper_mark_eV": -0.6}}, "shares_within_0.3_eV_of_the_valence_band_top_percent": {"Se 4p": 69, "Mn 3d": 26, "Cd 4d": 2, "the rest": 4}, "shares_within_0.3_eV_of_the_conduction_band_bottom_percent": {"Se 4p": 9, "Mn 3d": 4, "the rest": 86}, "shares_of_the_highest_filled_state_percent": {"Se 4p": 71, "Mn 3d": 24, "Cd 4d": 2, "the rest": 3}, "shares_of_the_lowest_empty_state_percent": {"Se 4p": 5, "the rest": 95}}, "ground_state": {"method": "r²SCAN+rVV10", "program": "our DFT code", "energy_above_hull_meV_per_atom": 23, "magnetic_order": "antiferromagnetic"}, "notes_on_the_results": {"notes": ["The rest of the states lies in shells that aren't named, such as most elements' outer s, or in no orbital, as between the atoms. At the conduction-band bottom it is so large that the named shells are a poor description. Most metals' empty p shells aren't projected on, so their neighbours' counts and shares take in part of that weight.", "The remaining notes are on the crystal's structure and ground state.", "A non-collinear magnetic order, of which none was calculated, is likely to be lower.", "In its magnetic order, a distortion strains the crystal by up to 0.2%, which is averaged out in the structure that is given."]}, "run_times": {"this_property": ["Our DFT code, r²SCAN+rVV10 single point with density of states (16 atoms, 48 k-points, 448-point k-mesh for the density of states, spin-polarised): 3.7 min on 16 vCPUs (Intel Xeon)."]}}